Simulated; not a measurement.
{"formula": "Na2EuIO6", "space_group": "P2_1/c", "property": "electric field gradients and quadrupole couplings", "method": {"name": "r²SCAN", "program": "dft", "known_error": "In our tests on 74 crystals, none a known magnet or with a U, 83 quadrupole couplings lay typically 10% from the measured ones, but small ones can be far off, and in four salts with nearly degenerate d orbitals Fe's Mössbauer splittings were mostly 1.6 to 3 times too large."}, "notes": ["The gradients are for atoms at rest. Vzz is the tensor's principal value of largest size. A coupling is the size of eQVzz/h, for the isotope's tabulated quadrupole moment Q (Stone, IAEA, INDC(NDS)-0833, 2021). A site's number counts its element's sites in the structure's order.", "Spin–orbit coupling is left out, which can move the gradients at and beside Eu and I. In our tests it moved some heavy elements' by next to nothing, and Bi's in Bi₂Se₃ by over half.", "The gradients are those of the magnetic state, whose order, uneven filling of the orbitals or slight distortion can give a site a gradient or an asymmetry that the structure's symmetry forbids. Where it makes a site's atoms differ, the largest is given. An NQR line leaves out the hyperfine field of that order, which would split it.", "The remaining notes are on the crystal's structure and ground state.", "r²SCAN puts Eu's filled 4f levels too high, which narrows the gap of a compound of divalent Eu or closes it, and its volume can be 5% too small. It also binds trivalent Eu too weakly, by about 0.6 eV for each Eu atom beyond its usual error, in our test against measurement.", "Beside the open 4f shell of trivalent Ce, Eu or Yb, the gap in r²SCAN usually opens at the 4f levels, and was 4 to 8 times too narrow in our tests on five oxides.", "r²SCAN can choose the wrong magnetic order, or give one to a crystal that really has none."], "caution": "Some of these results are doubtful; see the notes after them.", "structure": {"cell": {"a": 5.62, "b": 5.733, "c": 9.795, "beta": 124.88}, "sites": [["Na", "4e", 0.2572, 0.0402, 0.7471], ["Eu", "2a", 0, 0, 0], ["I", "2d", 0.5, 0, 0.5], ["O", "4e", 0.181, 0.0395, 0.278], ["O", "4e", 0.273, 0.6822, 0.0438], ["O", "4e", 0.3865, 0.2312, 0.0592]], "relaxed_in": "r²SCAN", "starting_structure": "a guess, made by putting other elements into another crystal's structure, and relaxing or resizing it with learned potentials"}, "values": {"sites": {"Na": {"Vzz_1e21_V_per_m2": -0.71, "asymmetry": 0.2, "isotope": "23Na", "quadrupole_coupling_size_MHz": 1.78, "highest_NQR_line_MHz": 0.896}, "Eu": {"Vzz_1e21_V_per_m2": null}, "I": {"Vzz_1e21_V_per_m2": 1.06, "asymmetry": 0.53, "Vzz_axis": "towards a neighbouring O", "isotope": "127I", "quadrupole_coupling_size_MHz": 17.6, "highest_NQR_line_MHz": 5.04}, "O1": {"Vzz_1e21_V_per_m2": 14.3, "asymmetry": 0.07, "isotope": "17O", "quadrupole_coupling_size_MHz": 8.86, "highest_NQR_line_MHz": 2.66}, "O2": {"Vzz_1e21_V_per_m2": 13.6, "asymmetry": 0.05, "isotope": "17O", "quadrupole_coupling_size_MHz": 8.43, "highest_NQR_line_MHz": 2.53}, "O3": {"Vzz_1e21_V_per_m2": 14.5, "asymmetry": 0.03, "isotope": "17O", "quadrupole_coupling_size_MHz": 8.95, "highest_NQR_line_MHz": 2.68}}}, "ground_state": {"method": "r²SCAN", "program": "dft", "energy_above_hull_meV_per_atom": 0, "magnetic_order": "ferromagnetic"}, "notes_on_the_results": {"notes": ["In 10²¹ V/m², Vzz comes out as +5.23 (asymmetry 0.95) at Eu. That isn't given as a value, since the f shell isn't half full, and this calculation can't be relied on for which of its orbitals are filled.", "By Löwdin's projections, I's p orbital along the axis of Vzz holds 0.82 electrons, and the two across it 0.83 each on average. These counts move charge from anions to cations, so they compare only between sites with like neighbours, and to about 0.03 electron. In our tests an imbalance of under 0.2 electron followed the gradient poorly.", "Where the asymmetry is near 1, Vzz's sign and axis say little.", "The remaining notes are on the crystal's structure and ground state.", "Its Eu has a moment of about 6 μB, which marks it as trivalent, or nearly so. The real trivalent ion has no moment in its ground state, since its orbital moment, which is left out here, cancels its spin. r²SCAN also puts its one empty majority-spin 4f level at or just above the Fermi level, which closes any real gap or makes it far too narrow."]}, "run_times": {"this_property": ["r²SCAN single point with electric field gradients (20 atoms, 160 k-points, spin-polarised): 2.7 min on 16 vCPUs (Intel Xeon).", "r²SCAN single point (20 atoms, 160 k-points, spin-polarised): 2.4 min on 16 vCPUs (Intel Xeon).", "Together these used 81 vCPU-minutes."]}}